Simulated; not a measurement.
{"fragment": "AlH3(N(CH3)3)", "formula": "AlC3H12N", "covered_by": "Cl*, 7 in the cell, or 6.8 a nm²", "face": "Ir(111)", "about": "Part of a network of reactions for the thermal atomic layer deposition of Ir on itself. The slab was cut from the crystal at rev-vdW-DF2's lattice (a = 3.859 Å), and is 11.1 Å thick, with its lowest 67% of atoms held. In rev-vdW-DF2's tests of this slab with Cl, CO and an adatom, a finer k-mesh than the energies' moved an energy of adsorption by up to 0.02 eV (1.0%), a wider cell (where the site was the same) by 0.05 eV (2.3%), and more held layers by 0.06 eV (2.9%), where the percentages are of those energies' mean size.", "method": "Plane-wave PAW DFT in our DFT code. rev-vdW-DF2 made the structures and vibrations, from starts that learned potentials proposed, and r²SCAN+rVV10, optB88-vdW and RPBE are single points on those structures. optB88-vdW is close kin to rev-vdW-DF2, so their agreement shows little. RPBE has no dispersion, so it binds large fragments too weakly, to the slab and to each other. A star marks what is adsorbed. Energies are electronic, with no zero-point energy unless they say so. PET-MAD ran with D3 dispersion. The slab is Ir96, with its lowest 64 atoms held, in a cell of 1.03 nm² by 30 Å, with a dipole correction. Its k-mesh is 2×2 shifted for structures and 3×3 shifted for energies, which are extrapolated from a Gaussian smearing of 0.2 eV. Each energy had a search for lower electronic states. rev-vdW-DF2's also tested for a magnet, and the other methods have spin only where it found one. In a bond or a structure the slab's atoms are marked (s) and the layer's (l), and z is from the slab's highest atom under the layer alone. Atoms count as bonded within 1.22 times the sum of their covalent radii plus 0.1 Å, and hollows of different stacking aren't told apart. Wavenumbers are with the slab held still, so by the reduced mass the stretch of a bond to one of its atoms is too low, by up to about half where that atom is much the lighter. The layer is held still too, so the stretch of a heavy atom's bond to one of its light atoms can be several times too low. The layer's copies are spectators, and whatever the equation names is added to them. Every structure has that same count, which stay whole on the slab but are arranged anew, and its energy is taken against the layer alone, as its own search arranged it, which needn't be the lowest way. What is added can squeeze the spectators into the rest of a small cell, which can cost more than on a wide face at this coverage. Only a metal atom that is added, bare or in a complex, may bond to spectators, and not if one of its ligands is their like. Any other bond to one counts as another species, and so as another step. Whether such a layer would form, or last at a process's temperature, isn't tested here.", "the_layer_alone_in_rev-vdW-DF2": {"copies_by_their_bonds": {"Cl to 2 Ir": 4, "Cl to 3 Ir": 2, "Cl to 1 Ir": 1}}, "known_errors": ["Against 9 binding energies of H, O and small molecules on Ru, Rh and Ir, derived from measurements, the mean absolute error was 0.33 eV (29% of the mean size) in rev-vdW-DF2, 0.49 (43%) in r²SCAN+rVV10, 0.33 (29%) in optB88-vdW and 0.29 (25%) in RPBE. In rev-vdW-DF2, all of them were too strong. RPBE's error is mostly that of NH₃ and two alkanes, which it binds too weakly or not at all. In rev-vdW-DF2, 7 differences between them of over 0.2 eV (0.61 on average) were 25% off, and 100% had the right sign. So rev-vdW-DF2 missed our pass mark (0.2 eV and 25%, with differences under 50% off and 85% right in sign). Trends between faces are barely tested. No measured case had a halogen, a precursor or a large ligand, or was on Mo or a compound.", "In all 26 whole reactions that were checked against tabulated enthalpies (of metal halides, carbonyls and RuO₄), all four methods put the way from the gaseous precursor to the film too far uphill, by a mean 1.6 to 1.9 eV a molecule (47% to 57% of the mean size). Their spread doesn't show this error, and how it's shared among the steps is unknown.", "That check is of clean faces. Among spectators only two values were checked, water's binding among O on Ru and CO's barrier to burning among O on Rh (with 0.44 of a layer, against the measured 0.5), and the mean absolute error was 0.18 eV (20% of the mean size) in rev-vdW-DF2, 0.33 (37%) in r²SCAN+rVV10, 0.18 (21%) in optB88-vdW and 0.27 (30%) in RPBE. These are too few for a pass.", "A lower arrangement may exist. A fragment that is no step's reactant has seldom had such a start.", "Of 161 random states and tops on covered faces, a search twice as long from another seed found one lower by over 0.1 eV for 29 (18%), by 1.12 eV at most, and only a higher one for 25. It found one for 1 of the 2 that had none.", "In 14 random cases with no spin in the narrower cells, VASP's r²SCAN+rVV10 gave the saddles' heights over their two ends within 0.008 eV of this program's on average (1.0% of their mean size), and 0.04 eV at worst."], "search": "The learned potential PET-MAD relaxed 56 starts, and then 32 changes to the lowest. The starts brought the free molecule down onto the layer or into a hole in it, or took its poses from the clean face, so a lower form may lie behind a barrier. Some were set aside, as it broke up (15 starts). Another learned potential relaxed the lowest again. DFT relaxed 3 of the proposed structures.", "reaction": "AlH3(N(CH3)3)(g) → AlH3(N(CH3)3)*", "its_energy_eV": {"covered": {"rev-vdW-DF2": -4.79, "r²SCAN+rVV10": -5.48, "optB88-vdW": -4.74, "RPBE": -3.32, "range": "2.16 eV, 47% of their mean size (0.74 eV without RPBE)", "signs": "agree"}}, "entrance": "PET-MAD pressed the molecule through the layer onto the slab and lifted it off in several ways, and DFT relaxed only the highest point of the lowest one or two, with the height of its centre held and springs that keep its bonds from stretching far, which can raise it. A point whose layer then moved by over 0.8 Å is passed over, so the easiest way in may be lower. It lay 3.9 Å from the slab, and at -0.40 eV against the free molecule in rev-vdW-DF2. So no clear barrier over the gas was seen, but the potential may hide one further in. The layer moved by up to 0.4 Å in that relaxation, so a point further in may lie higher.", "in_rev-vdW-DF2": {"bonded": "Al to 3 Ir; H to 1 Ir (×3)", "bonds_to_the_slab_Å": {"Al1–Ir(s)": [2.49, 2.5, 2.5], "H15–Ir(s)": [1.64], "H16–Ir(s)": [1.64], "H17–Ir(s)": [1.64]}, "own_bonds_Å": {"Al1–N6": 2.01, "C2–N6": 1.5, "N6–C7": 1.5, "N6–C11": 1.5, "Al1–H15": 1.96, "Al1–H16": 1.96, "Al1–H17": 1.96}, "bader_charge_e": 1.54, "bader_charges_e": {"Al1": 2.25, "C2": 0.24, "N6": -1.16, "C7": 0.25, "C11": 0.24}, "work_function_eV": {"the_layer_alone": 5.58, "with_it": 4.15}, "wavenumbers_cm-1": "97 100 154 162 167 176 230 255 257 302 305 413 426 427 499 504 516 555 693 715 717 795 948 948 1036 1091 1092 1214 1214 1230 1387 1387 1421 1428 1445 1446 1451 1451 1478 1954 1955 1962 2943 2944 2949 3029 3030 3030 3057 3057 3058", "to_the_nearest_spectators_Å": ["Al1–Cl(l) 3.21", "Al1–Cl(l) 3.21", "Al1–Cl(l) 3.25"], "structure_Å": "Al1 0.00 0.00 1.87; C2 -1.24 -0.69 4.41; H3 -1.24 -1.73 4.06; H4 -1.20 -0.67 5.51; H5 -2.13 -0.18 4.05; N6 -0.01 0.01 3.89; C7 1.20 -0.70 4.42; H8 2.10 -0.18 4.07; H9 1.20 -1.73 4.07; H10 1.15 -0.67 5.52; C11 -0.02 1.41 4.41; H12 -0.91 1.93 4.05; H13 0.88 1.93 4.06; H14 -0.03 1.37 5.51; H15 1.68 -0.97 1.60; H16 -0.02 1.94 1.61; H17 -1.69 -0.95 1.61; Ir(s) -1.44 -0.81 0.00; Ir(s) 1.41 -0.81 0.00; Ir(s) -0.02 1.65 0.00; Cl(l) 2.74 1.60 2.37; Cl(l) -0.01 -3.18 2.37; Cl(l) -2.78 1.61 2.36"}, "notes": ["So that value says nothing of the layer's effect, and isn't given."], "doubts": ["Some of these results are doubtful; see the notes after them."], "notes_on_the_results": {"doubts": ["In rev-vdW-DF2 2 of 3 starts of AlH3(N(CH3)3)* didn't stay as they were. The lowest of those became AlH2(N(CH3)3)* + H*, 0.12 eV below the given state, which may be short-lived.", "On PET-MAD 15 of 56 starts of AlH3(N(CH3)3)* broke up, so it may split where it reaches the slab, as most of those starts put it in a ready hole in the layer. Its state is only the lowest that stayed whole."]}, "run_times": ["a search for a fragment's layers with the learned potential PET-MAD (112 atoms): 2,053 s on 16 vCPUs (AMD EPYC).", "anneals by molecular dynamics, and relaxations with a learned potential, and not DFT (103 atoms): 109 s on one shared H100.", "relaxations with a learned potential, and not DFT, 2 runs (103 to 120 atoms): 1 to 2 s each on one shared H100.", "rev-vdW-DF2 relaxation of a slab in our DFT code, 7 runs (103 to 120 atoms): 81 to 480 s each on 16 vCPUs (AMD EPYC, Intel Xeon).", "rev-vdW-DF2 single point on a slab in our DFT code, with a search for lower electronic states, 7 runs (103 to 120 atoms): 47 to 955 s each on 16 vCPUs (AMD EPYC, Intel Xeon).", "a search for a fragment's poses with the learned potential PET-MAD (113 atoms): 2,632 s on 16 vCPUs (Intel Xeon).", "a search for a fragment's poses among spectators with the learned potential PET-MAD (120 atoms): 1,331 s on 16 vCPUs (Intel Xeon).", "r²SCAN+rVV10 single point on a slab in our DFT code, with a search for lower electronic states, 4 runs (103 to 120 atoms): 290 to 480 s each on 16 vCPUs (AMD EPYC, Intel Xeon).", "optB88-vdW single point on a slab in our DFT code, with a search for lower electronic states, 4 runs (103 to 120 atoms): 98 to 137 s each on 16 vCPUs (AMD EPYC, Intel Xeon).", "RPBE single point on a slab in our DFT code, with a search for lower electronic states, 4 runs (103 to 120 atoms): 77 to 168 s each on 16 vCPUs (Intel Xeon).", "rev-vdW-DF2 force constants of an adsorbate by finite differences in our DFT code, 3 runs (120 atoms): 1,187 to 1,872 s each on 16 vCPUs (Intel Xeon).", "rev-vdW-DF2 relaxation with a molecule's height held in our DFT code, with the learned potential PET-MAD choosing the steps, 2 runs (120 atoms): 187 to 462 s each on 16 vCPUs (AMD EPYC, Intel Xeon)."]}